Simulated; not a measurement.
{"material": "amorphous Ge₃₅Te₆₅", "nominal_atomic_percent": {"Ge": 35.0, "Te": 65.0}, "how_its_cells_were_made": "A learned potential (a NEP) cooled 6 melts of about 100 atoms (starting temperature 1200 K) at 0.7 to 6.3 K/ps, under 0.3 GPa, and another, PET-MAD, annealed them. VASP, in r²SCAN+rVV10 without spin, then relaxed each glass's atoms and volume at 0 K. The melts were cooled under a load, which was chosen to bring six trial glasses near their measured densities. So fast a quench leaves more disorder than a real glass has, and the composition may really crystallise or unmix.", "cell": "Number 1 of 6. One cell's values scatter about the glass's.", "atoms_in_the_cell": {"Ge": 35, "Te": 65}, "structure": {"method": "A learned potential's quench, last relaxed in r²SCAN+rVV10 by our DFT code.", "cubic_cell_side_angstrom": 14.979, "positions_angstrom": {"Ge": [[13.36, 9.27, 11.58], [6.83, 3.1, 7.49], [0.25, 4.32, 1.45], [8.99, 6.05, 6.83], [4.7, 11.54, 12.88], [7.55, 10.09, 10.53], [7.87, 13.26, 7.7], [1.63, 6.78, 10.65], [0.31, 11.3, 4.56], [3.17, 13.16, 5.98], [5.26, 0.67, 12.39], [4.69, 11.77, 0.35], [10.34, 9.36, 4.2], [11.51, 14.8, 14.16], [1.53, 5.52, 4.68], [2.49, 1.8, 2.82], [11.3, 0.61, 1.52], [0.65, 14.55, 9.11], [5.45, 6.46, 10.19], [2.13, 3.4, 12.15], [7.35, 6.07, 0.36], [10.57, 2.81, 6.91], [8.16, 13.42, 0.01], [3.54, 6.07, 2.1], [13.13, 5.64, 6.38], [11.77, 12.18, 2.37], [1.15, 10.82, 14.21], [4.96, 14.89, 5.98], [7.96, 9.54, 7.29], [0.41, 10.38, 8.4], [12.62, 8.73, 5.14], [14.91, 3.11, 13.33], [9.89, 3.29, 14.7], [1.17, 14.44, 13.82], [3.66, 2.5, 9.2]], "Te": [[14.02, 14.38, 6.93], [9.58, 1.21, 13.04], [9.92, 4.29, 4.88], [6.62, 2.56, 11.45], [11.35, 14.52, 8.82], [8.11, 7.79, 9.27], [3.41, 7.95, 9.15], [10.15, 9.05, 1.6], [13.91, 11.53, 10.45], [13.1, 3.19, 7.35], [13.0, 14.41, 3.06], [13.5, 2.11, 11.36], [1.78, 1.43, 7.53], [14.79, 12.68, 0.38], [5.23, 7.57, 0.75], [12.82, 6.33, 3.85], [0.58, 6.47, 6.92], [0.04, 1.48, 0.39], [10.84, 12.3, 14.71], [4.32, 2.24, 4.96], [13.64, 10.2, 2.77], [2.45, 6.95, 13.11], [6.77, 13.36, 4.93], [2.26, 11.65, 12.0], [10.05, 0.28, 6.47], [3.02, 3.76, 0.93], [14.65, 8.74, 13.82], [4.33, 4.9, 12.42], [6.08, 11.04, 8.41], [5.94, 9.28, 12.42], [9.87, 11.24, 7.42], [9.77, 11.29, 11.37], [4.99, 4.94, 7.96], [10.66, 5.43, 13.34], [5.88, 0.71, 8.37], [8.02, 8.25, 4.98], [13.5, 14.55, 12.37], [9.05, 14.08, 10.42], [7.21, 3.05, 4.86], [0.58, 3.11, 4.22], [4.14, 5.76, 4.62], [6.95, 11.35, 1.43], [13.82, 5.27, 14.09], [5.98, 13.3, 11.43], [13.61, 11.63, 6.65], [4.54, 11.11, 5.06], [8.88, 14.93, 2.21], [10.9, 8.69, 12.16], [2.84, 10.07, 1.11], [1.02, 6.93, 2.44], [9.31, 6.44, 2.02], [3.47, 14.06, 0.86], [1.31, 4.28, 9.82], [9.02, 3.65, 8.86], [2.77, 0.9, 11.48], [7.55, 3.55, 1.02], [14.12, 7.28, 10.07], [5.54, 0.7, 0.0], [11.36, 7.16, 7.59], [8.04, 6.29, 12.85], [11.67, 3.13, 1.66], [1.43, 13.59, 4.06], [2.28, 12.46, 8.38], [2.07, 9.6, 5.4], [10.08, 11.97, 4.39]]}}, "density": {"method": "The volume that VASP's r²SCAN+rVV10 gave after the learned potential's quench.", "known_error": "It was about 4% under the measured density in 32 chalcogenide glasses and films.", "g_per_cm3": 5.35}, "thermal_conductivity": {"method": "Calculated by the harmonic theory of Allen and Feldman, in r²SCAN+rVV10 without spin, by our plane-wave PAW DFT code. That relaxed the cell's atoms again at its volume, to 0.003 eV/Å, and found its force constants by perturbation theory, at 300 eV and Γ. They were interpolated to 4×4×4 wavevectors. The long-ranged forces of the Born charges are left out in this cell, where the filled and empty levels at that k-point, which may be a defect's, lie within 0.5 eV, and the levels there are smeared by 0.05 eV. A mode's diffusivity sums its couplings to the others by the heat flux, and we gave that sum's delta function a Gaussian's standard deviation of 0.29 meV, which is four spacings of the lower half of the modes. The modes have Bose–Einstein statistics, and the structure is frozen at every temperature. Anharmonicity, the long free paths of sound waves, any electrons' heat and a film's interfaces are left out.", "known_error": "It usually reads low, and it failed its check on changes. For about 35 chalcogenide glasses and films at room temperature, it gave a median of about 0.75 of the measured value, and 0.6 to 1.15 for eight in ten. Most bulk selenides read about 0.7, as did Ge₂Sb₂Te₅, the best-measured film, while one laboratory's films and two Te-rich glasses mostly read high. It followed the changes among bulk Ge–Ga–Se glasses, but among like tellurides it did worse than assuming none. Other temperatures are unchecked, and many such glasses soften or crystallise below 600 K.", "at_300_k_w_per_m_k": 0.132, "along_x_y_and_z_at_300_k_w_per_m_k": [0.15, 0.138, 0.108], "by_temperature_w_per_m_k": {"100 K": 0.124, "150 K": 0.129, "200 K": 0.131, "250 K": 0.132, "300 K": 0.132, "400 K": 0.132, "500 K": 0.133, "600 K": 0.133}}, "notes_on_the_results": {"remarks": ["2 of the 6 melts showed Bragg peaks at first, and ended amorphous only when cooled again, faster."]}, "run_times": ["r²SCAN+rVV10 relaxation, perturbation theory and Allen–Feldman sums in our DFT code (100 atoms): 2,688 s on 16 vCPUs (AMD EPYC)."]}